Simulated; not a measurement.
{"material": "amorphous Al₃₈Y₃₂Si₃₀ oxynitride with 13% N", "nominal_atomic_percent": {"Al": 14.91, "N": 7.9, "O": 52.87, "Si": 11.77, "Y": 12.55}, "how_its_cells_were_made": "The learned potential PET-MAD-S 1.6 cooled 6 melts of about 102 atoms (starting temperature 3800 to 4300 K) at 84 to 94 K/ps, with its pressure corrected to DFT's, to 45% of their starting temperature, and then to 300 K in a few ps. VASP, in r²SCAN+rVV10 without spin, then relaxed each glass's atoms and volume at 0 K. Springs kept the hot anions from pairing. So fast a quench leaves more disorder than a real glass has, and the composition may really crystallise or unmix.", "cell": "Number 1 of 6. One cell's values scatter about the glass's.", "atoms_in_the_cell": {"Al": 15, "N": 8, "O": 54, "Si": 12, "Y": 13}, "structure": {"method": "A learned potential's quench, last relaxed in r²SCAN+rVV10 by our DFT code.", "cubic_cell_side_angstrom": 10.892, "positions_angstrom": {"Al": [[3.23, 3.21, 5.84], [8.87, 6.62, 7.2], [0.99, 6.31, 1.9], [2.63, 7.36, 10.64], [6.41, 1.87, 3.39], [4.78, 9.52, 0.22], [6.7, 8.85, 6.67], [7.57, 6.96, 4.59], [1.37, 4.51, 8.05], [8.86, 6.14, 1.79], [0.63, 4.3, 0.06], [10.16, 7.39, 10.37], [5.74, 4.49, 4.06], [3.56, 8.96, 8.34], [10.56, 2.25, 9.12]], "N": [[0.23, 2.6, 0.62], [1.31, 10.82, 0.61], [9.96, 3.35, 4.89], [9.39, 7.05, 5.32], [5.12, 8.94, 7.51], [0.65, 1.08, 5.57], [2.88, 4.15, 9.08], [9.44, 0.36, 0.87]], "O": [[9.95, 2.2, 7.45], [1.47, 2.03, 8.64], [10.51, 7.07, 2.81], [6.51, 0.76, 2.07], [7.49, 6.62, 2.88], [10.22, 9.11, 10.52], [0.53, 8.75, 7.57], [10.75, 9.41, 3.87], [7.28, 7.33, 7.24], [10.47, 5.77, 0.51], [1.87, 7.7, 1.28], [2.83, 7.42, 7.89], [3.0, 10.55, 8.02], [2.81, 2.16, 1.36], [7.46, 10.36, 6.94], [9.51, 4.85, 2.88], [4.13, 10.38, 1.61], [7.73, 5.05, 0.72], [2.51, 2.72, 4.27], [7.33, 3.35, 4.02], [8.43, 4.89, 7.49], [5.41, 5.0, 8.53], [6.41, 0.64, 4.7], [4.11, 1.71, 9.61], [5.88, 8.45, 1.09], [0.05, 4.12, 9.25], [6.75, 1.85, 7.03], [7.97, 9.54, 2.72], [6.53, 8.4, 4.95], [8.65, 7.45, 0.54], [8.94, 2.66, 10.25], [10.54, 0.46, 9.33], [1.94, 5.73, 3.42], [8.86, 1.04, 5.34], [1.89, 5.0, 1.0], [4.89, 4.0, 0.19], [9.45, 6.81, 8.87], [3.7, 2.2, 7.2], [4.81, 3.83, 5.44], [6.56, 5.62, 5.26], [5.13, 2.91, 2.9], [1.16, 7.47, 4.91], [2.8, 0.05, 4.18], [0.84, 1.18, 2.87], [4.03, 6.29, 10.45], [5.84, 10.64, 10.24], [3.52, 8.81, 10.13], [1.73, 3.97, 6.43], [8.93, 2.36, 2.36], [4.86, 5.47, 2.9], [3.45, 8.15, 3.55], [3.45, 6.27, 5.48], [1.1, 7.14, 9.68], [0.65, 6.01, 7.34]], "Si": [[1.18, 7.39, 8.02], [10.54, 7.86, 4.28], [7.39, 0.77, 6.01], [2.67, 6.99, 4.32], [10.71, 10.6, 10.77], [8.96, 3.53, 3.56], [10.18, 2.02, 5.87], [9.48, 2.04, 0.8], [1.36, 1.47, 1.27], [1.74, 1.23, 4.3], [3.03, 2.47, 8.69], [4.3, 4.8, 9.79]], "Y": [[5.81, 9.62, 3.17], [5.96, 6.18, 1.21], [8.68, 4.86, 9.7], [9.45, 0.06, 3.22], [3.26, 4.03, 2.45], [7.91, 9.49, 0.57], [5.19, 0.38, 8.14], [0.34, 5.17, 5.13], [4.92, 6.73, 6.92], [0.97, 10.88, 7.53], [2.19, 9.68, 2.48], [4.9, 1.62, 0.78], [6.61, 3.99, 6.87]]}}, "density": {"method": "The volume that VASP's r²SCAN+rVV10 gave after the learned potential's quench.", "known_error": "It was 4% from the measured density (root mean square) in 45 oxide glasses and dense films.", "g_per_cm3": 3.69}, "thermal_conductivity": {"method": "Calculated by the harmonic theory of Allen and Feldman, in r²SCAN+rVV10 without spin, by our plane-wave PAW DFT code. That relaxed the cell's atoms again at its volume, to 0.003 eV/Å, and found its force constants by perturbation theory, at 500 eV and Γ. They were interpolated to 4×4×4 wavevectors, with the long-ranged forces of the Born charges. A mode's diffusivity sums its couplings to the others by the heat flux, and we gave that sum's delta function a Gaussian's standard deviation of 1.3 meV, which is four spacings of the lower half of the modes. The modes have Bose–Einstein statistics, and the structure is frozen at every temperature. Anharmonicity, the long free paths of sound waves, any electrons' heat and a film's interfaces are left out.", "known_error": "It usually reads low, and it failed its check on films. For about 55 bulk oxide glasses at room temperature, it gave a median 0.8 of the measured value, and 0.65 to 1.1 for eight in ten. About a quarter of those were measured as diffusivities, which we multiplied by our own heat capacities. For 19 oxide and nitride films the median was 0.8 too, but that range was 0.5 to 1.6, and it predicted the changes between one laboratory's films no better than assuming none. In–Zn and In–Ga–Zn oxides read 0.45 to 0.75, and no oxide of Hf or Zr could be checked. Other temperatures are nearly unchecked, and the cold values can be much lower still, as Si₃N₄'s was at 100 K.", "at_300_k_w_per_m_k": 0.911, "along_x_y_and_z_at_300_k_w_per_m_k": [0.829, 0.959, 0.945], "by_temperature_w_per_m_k": {"100 K": 0.436, "150 K": 0.619, "200 K": 0.75, "250 K": 0.843, "300 K": 0.911, "400 K": 0.999, "500 K": 1.05, "600 K": 1.08}}, "dielectric_response": {"method": "Perturbation theory in r²SCAN+rVV10 by our DFT code, on a shifted 2×2×2 mesh, with the ions' part from the harmonic modes at Γ. One soft mode can dominate that part in a cell.", "known_error": "These weren't themselves checked against measurements. In 356 oxide cells both constants were a median 2% above those of a method in VASP, whose static constant erred by about 25% against measured oxides. That one was 1.6 to 1.8 times too high for five of nine films with much La or Zr, and only 0.4 to 0.6 of the four highest measured constants, those of Nb₂O₅, SrTa₂O₆, LaLuO₃ and a bismuth borate.", "electronic_dielectric_constant": 3.2, "static_dielectric_constant": 10.4, "mean_born_charges_e": {"Al": 2.74, "N": -2.28, "O": -2.0, "Si": 3.14, "Y": 3.63}}, "run_times": ["r²SCAN+rVV10 relaxation, perturbation theory with a field and Allen–Feldman sums in our DFT code (102 atoms): 447 s on 16 vCPUs (AMD EPYC)."]}